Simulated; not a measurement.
{"defect": "N in place of O", "place": "5.2 Å into the amorphous SiO₂ from interface 2, Si₃N₄ under SiO₂", "stack": "SiO₂ on Si₃N₄", "series": ["N on the O site of amorphous SiO₂ in a stack of SiO₂ on Si₃N₄, by its depth at interface 2, Si₃N₄ under SiO₂"], "model": "The clean cell has 264 atoms and is 11.3 × 11.3 Å in the plane. It repeats 14 Å of amorphous Si₃N₄ and 12 Å of amorphous SiO₂, with no vacuum. The two glasses are one small, fully bonded network, of about 2.8 g/cm³ in the nitride and 2.3 in the oxide. 7% of the nitride's atoms are H, which its band edges and permittivity leave out. The cell is one of 48 networks that were annealed by switching bonds under a model of springs, with 11 H atoms on chosen sorts of site. The learned potential PET-MAD relaxed the lowest, and r²SCAN chose among eight for a low energy, a clean gap and a usual density. The cell was aged until 47 anneals and pushes with PET-MAD proposed nothing that r²SCAN put 0.01 eV lower. r²SCAN then relaxed its atoms and its period. A real interface has many local structures, and this is only one.", "method": "Plane-wave PAW DFT in our DFT code, with waves that fade out about a cutoff of 510 eV and end at 561, the one k-point (¼, ¼, ¼) and 0.01 eV of Gaussian smearing. The meta-GGA r²SCAN and the screened hybrid HSE06 each relaxed all the atoms, at a fixed lattice. The learned potential PET-MAD, which knows no charge, relaxed 46 starts near this site and proposed 10 forms. Rough neutral single points, and then the relaxed states' orbitals, suggested which charges could be stable with the Fermi level between about -1.6 and 5.1 eV on HSE06's scale below. No charge past ±4 was tried, nor past ±2 in a cell that differs from the clean one only by an O atom or an added H. r²SCAN relaxed the likeliest forms, and some that were built by rule, with the charge +1, 0 or −1. In each charge that it held, it also relaxed any new form among the lowest two that another learned potential found from those forms and 32 or more distortions. That search had two rounds, whose starts and forms are counted together, repeats included. The second had more and other distortions, and handed up to twice as many forms to r²SCAN. HSE06 relaxed the lowest of them and further starts, with the charge +1, 0 or −1. Each charge's lowest state was then solved again, in every functional, with a free spin and a search for lower electronic states. A charge counts only if it stays at the defect. Its periodic images are removed by this study's own solution of Komsa and Pasquarello's model, with a Gaussian charge and a fitted dipole between layers of calculated permittivity, lined up at the far atoms. As a check, HSE06 relaxed each state again in a cell of twice the area, without that search. A layer's band edges are calculated apart, in the same functional on a k-mesh, and lined up by the potential at its inner atoms. They are the bulk material's, and lack a thin layer's confinement, though a monolayer's are those of the lone sheet. A crystal's have r²SCAN's shift from spin–orbit coupling, which nothing else has, and a glass's lie in the tails of its bands. No energy has vibrations or temperature.", "known_errors": "Against 10 measured levels of dangling bonds at Si and SiC under SiO₂, HSE06 was 0.58 eV off on average (28% of the gap). That failed our check, as it did no better between like cases than predicting no change. On Si its +1/0 levels were on average 0.31 eV too low (28%), and its 0/−1 levels 0.13 eV too high (12%). On SiC those of a C adatom over a second-layer C, which may not be the measured centre, were 2.01 eV too high (62%). Against 46 measured levels of main-group defects in bulk crystals, placed in the middle of such stacks' channels, HSE06 gave a value for 43, and was 0.13 eV off on average (7% of the gap). That missed our marks, but beat predicting no change between like cases. Against 24 measured levels of transition metals placed likewise, HSE06 was 0.18 eV off on average (13% of the gap). That passed our check. Against 9 measured levels in insulators, which are less surely assigned, HSE06 gave a value for 7, and was 0.54 eV off on average (8% of the insulator's calculated gap), mostly too low. That missed our marks, but beat predicting no change between like cases. Against 36 measured valence offsets at insulators, HSE06 was 0.73 eV off on average (36% of their size), mostly too low. That missed our marks, but beat predicting no change between like cases. HSE06's isotropic hyperfine couplings were a median of 22% from 9 measured ones. That missed our marks, but beat predicting no change between like cases. This stack's HSE06 barrier for holes from amorphous Si₃N₄ into amorphous SiO₂, as a mean over its interfaces, is 0.28 eV (11%) under one laboratory's measurement. At the nitride's K centre (a dangling bond on Si with three N behind it), HSE06 had the neutral's spin on that Si, as measured, at 6 of 6 sites, and the measured negative U at 2 of 6 sites (with no value at 1). The mean of its two levels was 1.22 eV too low (27% of the gap). This is no independent check. A 4×4 k-mesh moved r²SCAN's formation energies of seven defects by up to 0.03 eV (about 1%) in a stack on Si that is 12 Å wide, and a Si vacancy's by 0.18 eV (about 5%) in one of 11 Å. The search for forms had one round unless the method says two, and it can miss a lower one, above all in a glass. After one round, a harder search put some charge over 0.1 eV lower in r²SCAN in 18 of 70 random defects, by 0.55 eV on average (19% of those formation energies) and up to 1.3. After two, a third round did so in 8 of 50 others, by 0.47 eV on average (23% of those formation energies) and up to 1.0. A state with fewer than two unpaired electrons had our DFT code's light search for lower electronic states, and its standard one lowered none of 180 such states. In 139 defects, VASP's r²SCAN levels on the same structures differed by 0.02 eV on average (0.8% of the first layer's HSE06 gap).", "notes": ["A cell of twice the area moves HSE06's energy of charge −1 by +0.20 eV, so the values aren't converged to better than that.", "The defect may have further levels in its own layer's wider gap, since a charge whose orbital lies in the bands of amorphous Si₃N₄ can't be kept on it here.", "At a level outside the gap of amorphous Si₃N₄, one of the two charges would in time give its carrier to those bands. It stays at the defect here, since this thin cell's gap is wider or its own atoms hold it."], "conventions": "Edges, levels and orbitals count from each functional's own valence edge of amorphous Si₃N₄, where that layer comes nearest to the defect. A formation energy has the Fermi level there, and exchanges atoms with N₂ molecules and O₂ molecules. Atoms keep their numbers in the clean stack. The near atoms' places count from the defect's centre, with z across the layers. Each is at its periodic image nearest that, so a bond may cross the cell's edge. An IAO charge is an atom's charge in our DFT code's intrinsic atomic orbitals. A distortion includes any shift of whole layers against each other, which so small a cell can exaggerate.", "the_site_in_the_clean_stack_in_HSE06": {"atoms": [{"atom": "O236", "bonds_angstrom": ["Si 1.608", "Si 1.615"], "bond_angles_degrees": [142.7], "iao_charge": -0.93}]}, "band_edges_eV": {"HSE06": {"amorphous Si₃N₄": {"valence": 0.0, "conduction": 4.44}, "amorphous SiO₂": {"valence": -2.36, "conduction": 5.11}}, "HISS": {"amorphous Si₃N₄": {"valence": 0.0, "conduction": 5.27}, "amorphous SiO₂": {"valence": -2.58, "conduction": 5.97}}, "TASK": {"amorphous Si₃N₄": {"valence": 0.0, "conduction": 4.51}, "amorphous SiO₂": {"valence": -2.31, "conduction": 6.19}}, "r²SCAN": {"amorphous Si₃N₄": {"valence": 0.0, "conduction": 3.55}, "amorphous SiO₂": {"valence": -2.13, "conduction": 4.23}}}, "lowest held charges as the Fermi level rises through the gap of amorphous Si₃N₄": {"HSE06": ["0", "−1"], "HISS": ["0", "−1"], "TASK": ["0", "−1"], "r²SCAN": ["0", "−1"]}, "charge_transition_levels": [{"charges": "+1/0", "eV": {"HSE06": -1.1, "HISS": -0.93, "TASK": -1.91, "r²SCAN": -1.85}, "against amorphous Si₃N₄": {"under the valence edge": ["HSE06", "HISS", "TASK", "r²SCAN"]}, "in_HSE06": {"both_charges_can_be_the_lowest": true, "mass_weighted_distortion_angstrom_root_u": 5.6, "note": "The two charges differ in their bonds, so the distortion and any relaxation energy include that rebonding, which may have a barrier.", "from the edges of amorphous Si₃N₄, eV": {"over_valence": -1.1, "under_conduction": 5.54}, "from the edges of amorphous SiO₂, eV": {"over_valence": 1.26, "under_conduction": 6.21}, "at the fixed atoms of charge +1": {"vertical_level_eV": 3.72, "relaxation_energy_eV": 4.82}, "eV in a cell of twice the area": -1.1}}, {"charges": "0/−1", "eV": {"HSE06": 0.84, "HISS": 1.6, "TASK": 0.07, "r²SCAN": 0.18}, "against amorphous Si₃N₄": {"in the gap": ["HSE06", "HISS", "TASK", "r²SCAN"]}, "in_HSE06": {"both_charges_can_be_the_lowest": true, "mass_weighted_distortion_angstrom_root_u": 13.6, "note": "The two charges differ in their bonds, so the distortion and any relaxation energy include that rebonding, which may have a barrier.", "from the edges of amorphous Si₃N₄, eV": {"over_valence": 0.84, "under_conduction": 3.61}, "from the edges of amorphous SiO₂, eV": {"over_valence": 3.2, "under_conduction": 4.28}, "at the fixed atoms of charge 0": {"vertical_level_eV": 2.92, "relaxation_energy_eV": 2.08}, "eV in a cell of twice the area": 1.04}}], "U = E(q+1) + E(q−1) − 2E(q), in eV, by q": {"0": {"HSE06": 1.94, "HISS": 2.53, "TASK": 1.98, "r²SCAN": 2.03}}, "charge_states": [{"charge": "+1", "formation_energy_eV": {"HSE06": 6.41, "HISS": 6.34, "r²SCAN": 7.08}, "in_HSE06": {"net_spin_moment_mu_B": 0, "atoms": [{"atom": "N265", "bonds_angstrom": {"O245": 1.583, "Si167": 1.686, "Si104": 1.777}, "bond_angles_degrees": [63.7, 120.5, 139.8], "iao_charge": -0.66}], "new_bonds_angstrom": {"Si104–N265": 1.78, "Si167–N265": 1.69, "O245–N265": 1.58}, "largest_move_of_a_host_atom_angstrom": {"within 5 Å": 0.42, "beyond": 0.22}, "localised_orbitals": [{"eV": -2.85, "spin": "both", "filling": 1.0, "share_on_the_near_atoms": 0.63, "largest_shares": {"N265": 0.38, "O245": 0.07, "O204": 0.07}}, {"eV": 2.72, "spin": "both", "filling": 0.0, "share_on_the_near_atoms": 0.98, "largest_shares": {"N265": 0.49, "O245": 0.29}}], "included_correction_for_periodic_images_eV": 0.19, "near_atoms_angstrom": {"N265": [-0.02, 0.45, -0.61], "Si104": [-1.0, 1.19, 0.67], "Si167": [0.02, -0.95, -1.55], "O204": [-1.59, -0.1, 1.44], "O245": [-0.44, 0.61, -2.13], "O191": [-0.03, 1.99, 1.65], "O259": [1.49, -1.49, -1.73], "O197": [-2.08, 2.1, -0.09], "O219": [-1.15, -1.94, -1.94], "O244": [-1.88, -2.51, 0.39], "Si160": [-2.63, -1.33, 1.22], "O242": [1.9, 1.57, -2.72], "Si159": [0.43, 1.5, -3.33], "Si164": [-2.03, -3.07, -1.11], "Si183": [0.97, 2.77, 2.67], "O195": [-3.93, -0.74, 0.49], "Si126": [2.18, -2.99, -1.67]}}, "change of HSE06's formation energy in a cell of twice the area, eV": 0.0, "higher_forms_without_the_electronic_search": {"r²SCAN": [{"eV_higher": 0.06, "net_spin_moment_mu_B": 0, "new_bonds_angstrom": {"Si104–N265": 1.69, "Si167–N265": 1.77, "O204–N265": 1.62}}]}}, {"charge": "0", "formation_energy_eV": {"HSE06": 5.31, "HISS": 5.41, "r²SCAN": 5.23}, "in_HSE06": {"net_spin_moment_mu_B": 1, "atoms": [{"atom": "N265", "bonds_angstrom": {"Si167": 1.697, "Si104": 1.699}, "bond_angles_degrees": [137.6], "iao_charge": -0.81}], "new_bonds_angstrom": {"Si104–N265": 1.7, "Si167–N265": 1.7}, "largest_move_of_a_host_atom_angstrom": {"within 5 Å": 0.16, "beyond": 0.11}, "hirshfeld_spins": {"N265": 0.75}, "hyperfine_couplings_MHz": [{"atom": "N265", "isotope": "N-14", "isotropic": 24.1, "principal_values": [-16.4, -15.5, 104.2]}, {"atom": "O245", "isotope": "O-17", "isotropic": -20.1, "principal_values": [-39.1, -10.7, -10.5]}, {"atom": "Si167", "isotope": "Si-29", "isotropic": 36.8, "principal_values": [33.5, 38.3, 38.6]}, {"atom": "Si104", "isotope": "Si-29", "isotropic": 36.2, "principal_values": [34.9, 36.1, 37.6]}], "localised_orbitals": [{"eV": -1.72, "spin": "up", "filling": 1.0, "share_on_the_near_atoms": 0.67, "largest_shares": {"N265": 0.46}}, {"eV": -1.28, "spin": "down", "filling": 1.0, "share_on_the_near_atoms": 0.36, "largest_shares": {"N265": 0.26}}, {"eV": -1.27, "spin": "down", "filling": 1.0, "share_on_the_near_atoms": 0.59, "largest_shares": {"N265": 0.43}}, {"eV": 1.93, "spin": "down", "filling": 0.0, "share_on_the_near_atoms": 0.99, "largest_shares": {"N265": 0.74}}], "included_correction_for_periodic_images_eV": 0.0, "near_atoms_angstrom": {"N265": [0.0, 0.0, 0.0], "Si167": [-0.03, -0.8, -1.49], "Si104": [-1.02, 1.02, 0.9], "O245": [-0.36, 0.48, -2.42], "O204": [-1.8, -0.12, 1.76], "O259": [1.43, -1.46, -1.74], "O191": [-0.14, 1.99, 1.81], "O197": [-2.05, 1.94, 0.03], "O219": [-1.16, -1.91, -1.85], "O244": [-1.92, -2.53, 0.47], "Si160": [-2.71, -1.4, 1.31], "Si159": [0.48, 1.32, -3.47], "O242": [1.97, 1.47, -2.85], "Si164": [-2.02, -3.03, -1.06], "Si126": [2.13, -2.92, -1.68], "Si183": [0.93, 2.78, 2.7], "O195": [-3.99, -0.81, 0.54]}}, "change of HSE06's formation energy in a cell of twice the area, eV": 0.0}, {"charge": "−1", "formation_energy_eV": {"HSE06": 6.14, "HISS": 7.01, "r²SCAN": 5.41}, "in_HSE06": {"net_spin_moment_mu_B": 0, "atoms": [{"atom": "N265", "bonds_angstrom": {"Si167": 1.734, "Si104": 1.738, "Si160": 1.778}, "bond_angles_degrees": [103.6, 118.7, 129.2], "iao_charge": -1.14}, {"atom": "Si160", "bonds_angstrom": {"O223": 1.62, "O195": 1.642, "O244": 1.652, "N265": 1.778}, "bond_angles_degrees": [96.0, 100.0, 105.5, 108.0, 112.7, 133.3], "iao_charge": 1.74, "iao_charge_in_the_clean_stack": 1.83}, {"atom": "O204", "bonds_angstrom": {"Si104": 1.626, "Si153": 1.761}, "bond_angles_degrees": [142.7], "iao_charge": -0.91, "iao_charge_in_the_clean_stack": -0.92}], "new_bonds_angstrom": {"Si104–N265": 1.74, "Si153–O204": 1.76, "Si160–N265": 1.78, "Si167–N265": 1.73}, "broken_bonds_angstrom": {"Si160–O204": 2.38}, "largest_move_of_a_host_atom_angstrom": {"within 5 Å": 1.15, "beyond": 0.57}, "localised_orbitals": [{"eV": -1.05, "spin": "both", "filling": 1.0, "share_on_the_near_atoms": 0.36, "largest_shares": {"N265": 0.22}}], "included_correction_for_periodic_images_eV": 0.08, "near_atoms_angstrom": {"N265": [-1.2, -0.44, 0.5], "Si167": [-0.53, -0.81, -1.06], "O259": [1.01, -1.39, -1.08], "O245": [-0.51, 0.53, -1.99], "Si104": [-1.43, 1.11, 1.26], "O191": [-0.1, 1.83, 1.87], "O197": [-2.09, 2.11, 0.14], "O219": [-1.48, -1.92, -1.81], "Si160": [-2.57, -1.4, 1.09], "Si159": [0.25, 1.28, -3.19], "O204": [-2.53, 0.62, 2.35], "O242": [1.8, 1.45, -2.72], "Si126": [1.87, -2.71, -1.49], "O244": [-2.19, -2.87, 0.44], "Si183": [0.94, 2.74, 2.72], "O195": [-3.94, -0.76, 0.46], "Si164": [-2.26, -3.18, -1.12], "O223": [-2.98, -1.97, 2.55], "Si153": [-3.07, 0.87, 4.01]}}, "change of HSE06's formation energy in a cell of twice the area, eV": 0.2, "higher_forms_without_the_electronic_search": {"r²SCAN": [{"eV_higher": 0.7, "net_spin_moment_mu_B": 0, "new_bonds_angstrom": {"Si104–N265": 1.62, "Si167–N265": 1.61}}]}}], "to_add_to_HSE06's_formation_energies_eV": {"with N from amorphous Si₃N₄ that is in equilibrium with the element Si": 1.57, "with O from amorphous SiO₂ that is in equilibrium with the element Si": -4.29}, "agreement_of_the_functionals": {"formation_energies_of_one_sign": "3 of 3"}, "run_times": ["r²SCAN relaxation in our DFT code, 9 runs (264 atoms): 37 to 566 s each on 16 vCPUs (AMD EPYC, Intel Xeon).", "search of the defect's forms with the learned potential PET-MAD, 2 runs (264 atoms): 143 to 224 s each on 16 vCPUs (AMD EPYC).", "r²SCAN single point with a search for lower states in our DFT code (264 atoms): 89 s on 16 vCPUs (AMD EPYC).", "r²SCAN rough single points on the proposed forms in our DFT code, 2 runs (264 atoms): 42 to 119 s each on 16 vCPUs (Intel Xeon 6975P-C).", "relaxations with a learned potential, and not DFT, 6 runs (264 atoms): 8 to 13 s each on one shared H100.", "r²SCAN relaxation in our DFT code, 8 runs (264 atoms): 12 to 17 s each on one H100.", "r²SCAN single point with a search for lower states in our DFT code, 3 runs (264 atoms): 11 to 14 s each on one H100.", "HSE06 relaxation in our DFT code (264 atoms): 22 s on one H200.", "HSE06 single point with a search for lower states in our DFT code (264 atoms): 29 s on one H200.", "HSE06 relaxation in our DFT code, 7 runs (264 to 528 atoms): 14 to 67 s each on one H100.", "HSE06 single point with a search for lower states in our DFT code, 5 runs (264 atoms): 29 to 62 s each on one H100.", "HISS single point with a search for lower states in our DFT code (264 atoms): 733 s on 32 vCPUs (Intel Xeon).", "HISS single point with a search for lower states in our DFT code (264 atoms): 62 s on one H200.", "HISS single point with a search for lower states in our DFT code, 2 runs (264 atoms): 43 to 57 s each on one H100.", "TASK single point with a search for lower states in our DFT code, 4 runs (264 atoms): 92 to 233 s each on 16 vCPUs (AMD EPYC, AMD EPYC 9755, Intel Xeon, Intel Xeon 6975P-C).", "HSE06 relaxation in our DFT code (528 atoms): 490 s on 60 vCPUs (Intel Xeon)."]}